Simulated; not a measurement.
{"formula": "KNaSmTaO5", "space_group": "P4/nmm", "property": "point defect", "of": {"defect": "Mg on Na's site"}, "method": {"name": "r²SCAN supercell at one k-point, searched from several starting structures in PBEsol, corrected for its size, and set against HSE06's band edges", "program": "VASP 6.6.1, with our DFT code for the band edges and the permittivity, and pydefect 0.10.1 for the correction"}, "notes": ["Charges from +1 to −1 were calculated, in a supercell of 72 atoms whose images lie 11.4 Å apart. There, at one mean-value k-point, away from Γ, VASP relaxed eleven defect structures with PBEsol, and then, with r²SCAN, the best at each charge that the defect held. A relaxation stops, often at its first step in the second functional, once it is predicted to gain under 4 meV more in the first or 8 meV in the second, and that gain is counted. One that runs out of steps may have up to 50 meV left. The size correction (after Kumagai and Oba) uses a static permittivity of 12.2 to 12.8 by axis.", "Only the nearest neighbours are listed, so longer bonds may be left out. In such a compound of Ta, HSE06's gap may be too wide as well as too narrow, and the levels' depths err with it. The edges' error also passes into the formation energies of charged states, and of those with a shallow or localised carrier.", "The remaining notes are on the crystal's structure and ground state.", "Sm is calculated as trivalent, with its 4f electrons held in the core, so their moment and levels are left out. Its PAW file is pslibrary's, regenerated with an added f projector that was set by agreement with VASP.", "Sm's empty 4f level may really lie below the conduction band, and narrow the gap.", "The gap in r²SCAN is usually too narrow, unless a real 4f level lies inside it.", "The ground state's values with spin–orbit coupling are our DFT code's without it, plus the changes that VASP finds in r²SCAN, since our DFT code can't add it with our PAW files that hold 4f electrons in the core."], "caution": "Some of these results are doubtful; see the notes after them.", "structure": {"origin_choice": 2, "cell": {"a": 5.691, "c": 8.226}, "sites": [["K", "2a", 0.75, 0.25, 0], ["Na", "2c", 0.25, 0.25, 0.2411], ["Sm", "2b", 0.75, 0.25, 0.5], ["Ta", "2c", 0.25, 0.25, 0.7407], ["O", "2c", 0.25, 0.25, 0.9649], ["O", "8j", 0.0187, 0.0187, 0.6693]], "relaxed_in": "r²SCAN", "starting_structure": "a calculated one from the Materials Project"}, "values": {"host_band_gap_eV": 5.08, "stable_charges": null, "transition_levels": [{"charges": "+1/0", "above_valence_band_eV": null, "below_conduction_band_eV": null}, {"charges": "0/-1", "above_valence_band_eV": null, "below_conduction_band_eV": null}], "formation_energy_with_fermi_level_at_valence_band_top_eV": {"+1": -3.43, "0": null, "-1": 5.99}, "formation_energy_with_fermi_level_in_mid_gap_eV": -0.89, "growth_for_these_energies": {"favours_the_defect": "most", "chemical_potentials_from_elements_at_0_K_eV": {"Mg": -1.1, "Na": -0.41}, "in_equilibrium_with": ["elemental Ta", "solid K₃TaO₄ (structure by analogy)", "solid KTaO₃ from the Materials Project", "solid K₂Na₂Sm₄Ta₂O₁₃ from the Materials Project", "solid MgO from the Materials Project"]}, "unpaired_electrons": {"+1": 0, "0": 1, "-1": 0}}, "ground_state": {"method": "r²SCAN", "program": "our DFT code", "energy_above_hull_meV_per_atom": 0, "magnetic_order_without_4f_moments": "none"}, "notes_on_the_results": {"notes": ["Aligned by the mean electrostatic potential, HSE06's valence-band top lies 0.71 eV below r²SCAN's, and its conduction-band bottom 0.31 eV above r²SCAN's, whose gap is 4.05 eV with the supercell's settings. These values leave out spin–orbit coupling, which hardly changes the ground state's gap. The 4f electrons of Sm are held in the core, so any band edge, level or trapping that they would bring is left out. Unless it is said below, a deep level stays put while those edges move, so its depth changes by that edge's shift.", "The charges' crossing (+1/−1) lies 4.71 eV above the valence-band top.", "At a charge of +1, it has 5 O at 2.12 Å, where Na had 5 O at 2.28 Å. At a charge of −1, it has 5 O at 2.08 to 2.48 Å, where Na had 5 O at 2.28 Å, and lies 0.3 Å off the site. At a charge of 0 the defect has the localised electron. 30% of its orbital is on one Ta, with 23% in all on two Sm and 15% in all on two O nearby. The Ta's 5 bonds to O, of 1.84 to 2.01 Å, change by between −0.01 and +0.06 Å.", "The following capture's numbers are only for information, and aren't settled, since the energy of one of its two charges isn't. At a charge of 0 the defect can capture a hole from the valence-band top, which frees 4.36 eV. The atoms then move, by 3.1 amu^½ Å in mass-weighted distance, and give 1.11 eV to phonons, so the emission peaks at 3.25 eV. Of that relaxation, 0.39 eV is the correction for the cell's size, mostly for the ions' polarisation beyond it. The motion and its forces are only those within the cell. By the forces that set off that motion, the phonons' mean energy is 58 meV, and so the Huang–Rhys factor is 19. That makes the band 0.60 eV wide at half its height in the cold, and 0.67 eV at 300 K. The two states' parabolas cross 2.4 eV up, which is the classical barrier to capture without light. Any error in HSE06's gap passes into these energies.", "At a charge of −1 the extra electrons spread widely from each of the search's usual starting structures that settled in PBEsol, whose conduction band lies too low. So three distorted starting structures were relaxed again at a k-point where that band lies 0.47 eV higher. The lowest structure that kept those electrons localised was relaxed in r²SCAN at the usual k-point, and kept them there too.", "At a charge of 0 the electron is loosely trapped. In our tests such ones came out up to 1.1 eV deeper than in HSE06, so that charge's energy and levels aren't settled.", "These numbers aren't settled, and are only for information. The charges that came out stable are +1, 0 and −1. With the Fermi level at the valence-band top, the formation energy came out at 0.93 eV at a charge of 0. A localised carrier's energy is from an orbital of the distorted cell without it, and moves with its band edge from r²SCAN to HSE06. Counted from the valence-band top, the runs put the level (+1/0) at 4.36 eV and the level (0/−1) at 5.07 eV.", "O₂ is taken as no richer than at 1000 K and 1 bar, and all else is at 0 K. With the Fermi level less than 3.43 eV above the valence-band top its energy is below zero, so it would form until it had pushed the Fermi level back."], "on_the_method": {"known_error": "Twenty donors' levels were 0.15 eV from measured ones on average, but the seven deeper than 0.1 eV were 0.4 off and the worst 1.4; formation energies were 0.5 eV off for Schottky and Frenkel pairs, nearly all in halides, and a like calculation of neutral oxygen vacancies was 0.8 eV off."}}, "run_times": {"this_property": ["Our DFT code, r²SCAN single point (18 atoms, 36 k-points): 11 s on 4 vCPUs (Intel Xeon).", "Our DFT code, HSE06 single point (18 atoms, 32 k-points): 41 s on 16 vCPUs (Intel Xeon).", "Our DFT code, r²SCAN single point with band energies (18 atoms, 64 k-points, bands at 4 k-points): 17 s on 4 vCPUs (Intel Xeon).", "Our DFT code, r²SCAN DFPT Γ-point phonons, permittivity and Born charges with their ground state (18 atoms, 36 k-points): 3.5 min on 16 vCPUs (AMD EPYC).", "pydefect, finite-size charge corrections, 19 runs: 2 to 4 s each on 4 vCPUs (Intel Xeon), summing to 44 s.", "Its runs, timed or not, include those on the perfect crystal, and any on an element, but not those behind its hull of competing phases."]}}